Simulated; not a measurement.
{"formula": "Sr3Hf2TiO9", "space_group": "P-3m1", "property": "quasiparticle band gap", "method": {"name": "G₀W₀ from r²SCAN with the DFT code's correction for the incomplete basis, without phonons or spin–orbit coupling, but for the values that name the coupling", "program": "The DFT code, with the basis correction from", "known_error": "In our tests on 28 compounds of Ti, V or Cr, G₀W₀ from r²SCAN with the basis correction and the self-energy's diagonal alone missed 9 measured band gaps by 0.3 eV on average (by 6% in the median) and by 0.9 at worst, and was too wide in 7 and too narrow in 2. It lay from 0.27 eV below to 2.61 eV above the 19 measured optical gaps, which excitons can lower, and differed from them by 32% in the median. Spin–orbit coupling was included in 24 of those tests."}, "notes": ["For the gap with spin–orbit coupling, each band edge is moved as the coupling moves it in r²SCAN.", "Excitons absorb light below this gap: by some tens of meV in a covalent semiconductor, by up to several tenths of an eV in an oxide, and by 1 to 4 eV where molecular ions or separate groups, such as NO₂⁻ or VO₄³⁻, hold them."], "structure": {"cell": {"a": 5.72, "c": 7.015}, "sites": [["Sr", "1a", 0, 0, 0], ["Sr", "2d", "1/3", "2/3", 0.3375], ["Hf", "2d", "1/3", "2/3", 0.8277], ["Ti", "1b", 0, 0, 0.5], ["O", "3e", 0.5, 0, 0], ["O", "6i", 0.162, 0.838, 0.66]], "relaxed_in": "r²SCAN", "starting_structure": "a calculated one from the Alexandria database"}, "values": {"band_gap_eV": 4.78, "gap_type": "indirect", "valence_top_at": "A", "conduction_bottom_at": "Γ", "least_direct_gap_eV": 4.95, "least_direct_gap_at": "Γ", "numerical_error_eV": 0.25, "quasiparticle_weight_at_valence_top": 0.76, "quasiparticle_weight_at_conduction_bottom": 0.77, "gap_between_the_same_states_in_r²SCAN_eV": 3.22, "gap_between_the_same_states_with_bare_exchange_eV": null, "band_gap_with_spin_orbit_eV": 4.75, "least_direct_gap_with_spin_orbit_eV": 4.92}, "ground_state": {"method": "r²SCAN", "program": "dft", "energy_above_hull_meV_per_atom": 31, "band_gap_eV": 3.22, "band_gap_with_spin_orbit_eV": 3.19, "magnetic_order": "none"}, "notes_on_the_results": {"notes": ["On 36 k-points, with the screening and the empty bands cut off at 100 eV, G₀W₀'s gap is an unconverged 4.68 eV between the final edge states. Extrapolating the mesh, from 18 and 36 points, changes that by +0.01 eV. The DFT code's own correction for the incomplete basis, taken from two further runs on that finer mesh, one without it and one with it and with the program's own choice of bands and screening cutoff, changes it by +0.08 eV. An edge lies between the mesh's points, where the correction is interpolated. The numerical error is about ±0.25 eV, mostly from the basis. The basis's share of that error isn't measured for this crystal, but is taken as 40% of the correction, and at least 0.25 eV.", "An edge lies at a k-point that only the coarser mesh has, so the gap with bare exchange isn't given.", "The compact d levels of Ti converge very slowly with the basis in GW, so where they form a band edge, the gap rests on the DFT code's correction for that basis, and may be off by a few tenths of an eV. Its accuracy isn't established for Ti, where the error may be larger.", "As is usual, this G₀W₀ takes only the self-energy's diagonal, and linearises the quasiparticle equation. The weights Z are from the runs without the basis correction.", "The DFT code gives the quasiparticle levels and their correction for the basis, and our own scripts extrapolate them in k-points and interpolate them onto a denser mesh of k-points."]}, "run_times": {"this_property": ["G₀W₀@r²SCAN quasiparticle energies with their ground state (15 atoms, 18 k-points, 525 bands, 100 eV screening cutoff): 31 s on 4 vCPUs (Intel Xeon).", "G₀W₀@r²SCAN quasiparticle energies with their ground state (15 atoms, 36 k-points, 525 bands, 100 eV screening cutoff): 18 s on 16 vCPUs (Intel Xeon).", "r²SCAN single point with band energies, 2 runs (15 atoms, 4×4×4 k-mesh): 8 s (bands at 1 k-point) and 9 s (bands at 8 k-points) on 4 vCPUs.", "G₀W₀@r²SCAN quasiparticle energies without the basis correction, with their ground state (15 atoms, 36 k-points, 525 bands, 100 eV screening cutoff): 44 s on 4 vCPUs (Intel Xeon).", "G₀W₀@r²SCAN quasiparticle energies with the basis correction, with their ground state (15 atoms, 36 k-points, 377 bands, 101 eV screening cutoff): 44 s on 4 vCPUs (Intel Xeon).", "r²SCAN+SOC single point with band energies (15 atoms, 4×4×4 k-mesh, with a search for the band edges over many further k-points): 26 s on 16 vCPUs (Intel Xeon).", "Together these used 21 vCPU-minutes."]}}